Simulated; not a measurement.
{"formula": "Zr2FeNi3", "space_group": "R-3m", "property": "optical response and colour of a metal", "method": {"name": "r²SCAN", "program": "dft", "known_error": "In our tests on 21 metals, its reflectance near 633 nm missed the measured one by 4 percentage points in the median, but by 19 to 28 in copper, TiN and AuAl₂, and in an earlier test by 38 in VN."}, "notes": ["The spectrum is that of independent particles, without local fields or spin–orbit coupling. The free electrons' damping isn't calculated, but taken as 0.1 eV. The transitions between bands are smeared by 0.1 eV, and their lifetimes, which would smooth peaks and dips, are left out.", "A reflectance is a flat surface's at normal incidence, and the colour is that of its mirror reflection in daylight. They and ε are means over polarisations. The film is free-standing and has that mean ε, and the sunlight is AM1.5G. The sphere is far smaller than the wavelength, and a value for a range is a mean over photon energy.", "These are the figures of the magnetic order that is given, and can change much with that order. The plasma energy and colour can be far off if the moments are false.", "The lowest plasmon is taken as the first energy at which ε₁ rises through zero with an ε₂ under 2, or under 5 if that zero is sharp. The strongest peak of energy loss can lie far higher. Over 8 eV ε₁ often grazes zero, so the plasmon can be many eV wide, and another zero could have counted. Its energy hasn't been tested against measurement.", "The remaining notes are on the crystal's structure and ground state.", "r²SCAN puts the magnetic metals Cr, Fe and Co too low in energy beside many of their compounds, so one that has been made can seem unstable, most of all where that element is among its competing phases.", "r²SCAN can give a metal moments that are too large, or that the real one lacks, and can choose the wrong order."], "structure": {"cell": {"a": 4.983, "c": 11.877}, "sites": [["Zr", "6c", 0, 0, 0.3731], ["Fe", "3a", 0, 0, 0], ["Ni", "9d", 0.5, 0, 0.5]], "relaxed_in": "r²SCAN", "starting_structure": "a guess, made by putting other elements into another crystal's structure, and relaxing or resizing it with learned potentials"}, "values": {"unscreened_plasma_energy_of_free_electrons_eV": 3.27, "least_unscreened_plasma_energy_over_polarisations_eV": 3.21, "polarisation_of_plasmon_and_onset": "none, as they are those of the mean ε", "lowest_plasmon_eV": 15.84, "interband_onset_eV": null, "reflectance_percent": {"450 nm": 57, "550 nm": 59, "633 nm": 60, "650 nm": 60}, "permittivity_at_633_nm": {"ε1": -2.6, "ε2": 27}, "interband_ε2": {"0.5 eV": 85, "0.75 eV": 62, "1 eV": 50, "1.25 eV": 40, "1.5 eV": 35, "2 eV": 27, "3 eV": 18, "5 eV": 8.1}, "plasmonic_quality_−ε1/ε2_at_633_nm": 0.1, "colour_CIELAB": {"L*": 81, "a*": 1, "b*": 2, "C*": 2}, "sunlight_absorbed_by_an_opaque_piece_percent": 37, "daylight_through_a_10_nm_film_percent": 18, "width_of_hyperbolic_range_eV": 0.0, "absorption_of_a_small_sphere_in_water_um2_per_um3": {"400 to 700 nm": 12, "700 to 1350 nm": 4.0}, "mean_interband_ε2_from_800_to_2500_nm": 52}, "ground_state": {"method": "r²SCAN", "program": "dft", "energy_above_hull_meV_per_atom": 83, "magnetic_order": "ferromagnetic"}, "notes_on_the_results": {"notes": ["The free electrons' plasma energy is 3.27 eV (3.2 across c and 3.4 along c). With the transitions between bands, the lowest plasmon lies at 15.84 eV, where the mean ε₁ rises through zero and ε₂, with the free electrons' part, is 1.1.", "The mean ε₂ of the transitions between bands is already over 1 at 0.3 eV, the lowest energy that is looked at, so no onset is given. A clear window, in which it stays under 1 just above the plasmon, is looked for only where the plasmon lies under 5 eV.", "At 633 nm, by axis, ε is −5.2 + 29i across c and 2.6 + 23i along c. Depending on the polarisation, it reflects 63% across c and 54% along c, a contrast of 9 points.", "The absorption of a small sphere of it in water has no strong, clear peak between 0.5 and 5 eV, but rises to 65 μm² per μm³ by 5 eV. The sphere's plasmon needs ε₁ near −3.5 and a small ε₂.", "From 1.71 eV to 2.56 eV, ε₁ is negative for one polarisation and positive for another, and that is the widest of several such stretches. But to count as hyperbolic it has to be larger in size than ε₂ in both, and no such range is 0.05 eV wide. Within that stretch it comes nearest at 2.00 eV, where ε is −6.1 + 29i across c and 3.0 + 23i along c."]}, "run_times": {"this_property": ["r²SCAN single point with independent-particle optics (6 atoms, 12×12×12 k-mesh, 108 bands, k·p interpolation between the k-points, spin-polarised): 62 s on 16 vCPUs (AMD EPYC)."]}}